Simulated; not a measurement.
{"formula": "Ta4FeRu3", "space_group": "I4/mmm", "property": "plasma frequency and Fermi velocity", "method": {"name": "r²SCAN", "program": "The DFT code and BoltzTraP2 26.3.1", "known_error": "In our tests on 28 metals, its plasma frequencies missed the measured ones by 13% in the median and were mostly too high, most of all in the magnets Fe and FeSn, at 1.7 and 2.6 times the measured."}, "notes": ["BoltzTraP2 interpolated the bands from 957 irreducible k-points. The sums over the Fermi surface are at 300 K, without spin–orbit coupling. The plasma frequency is Drude's, unscreened. All electrons are taken to have one mean free path λ, which isn't calculated. Correlations that make electrons heavier are left out.", "These are the figures of the magnetic order that is given, and can change much with that order.", "The remaining notes are on the crystal's structure and ground state.", "r²SCAN puts the magnetic metals Cr, Fe and Co too low in energy beside many of their compounds, so one that has been made can seem unstable, most of all where that element is among its competing phases.", "A non-collinear magnetic order, of which none was calculated, may be lower.", "r²SCAN can give a metal moments that are too large, or that the real one lacks, and can choose the wrong order."], "caution": "The crystal's structure or ground state is in some doubt; see the notes after the results.", "structure": {"cell": {"a": 4.421, "c": 12.651}, "sites": [["Ta", "8g", 0, 0.5, 0.1216], ["Fe", "2a", 0, 0, 0], ["Ru", "2b", 0, 0, 0.5], ["Ru", "4e", 0, 0, 0.2514]], "relaxed_in": "r²SCAN", "starting_structure": "a calculated one from the Alexandria database"}, "values": {"plasma_frequency_eV": 4.18, "rms_fermi_velocity_1e5_m_per_s": 3.93, "resistivity_times_mean_free_path_1e-16_ohm_m2": 12.6, "lowest_plasma_frequency_eV": 3.56, "highest_plasma_frequency_eV": 4.46, "resistivity_times_mean_free_path_along_best_axis_1e-16_ohm_m2": 11.0, "resistivity_times_mean_free_path_along_worst_axis_1e-16_ohm_m2": 17.4, "spin_polarisation_of_current_percent": 11}, "ground_state": {"method": "r²SCAN", "program": "dft", "energy_above_hull_meV_per_atom": 44, "magnetic_order": "ferromagnetic", "kind_of_order_is_decided_in_this_method": false}, "notes_on_the_results": {"notes": ["The plasma frequency is 4.46 eV in the ab plane and 3.56 along c, with a root mean square of 4.18.", "The resistivity times λ is 11.0 × 10⁻¹⁶ Ω m² in the ab plane and 17.4 along c, with a harmonic mean of 12.6.", "The mean plasma frequency is 3.11 eV for the majority spin and 2.79 eV for the minority spin, which add in squares. In these sums the two spins have 0.49 and 0.18 states per eV and atom, with root-mean-square velocities of 3.42 and 5.07 × 10⁵ m/s. With one relaxation time, the current's spin polarisation is 11%, in favour of the majority spin.", "The remaining notes are on the crystal's structure and ground state.", "The magnetic order is undecided, since the lowest states are too close to rank with confidence."]}, "run_times": {"this_property": ["r²SCAN single point with band energies, 8 runs (8 atoms, 1,024 k-points, spin-polarised): from 15 s (bands at 65 k-points) to 33 s (bands at 320 k-points) on 16 vCPUs (AMD EPYC), summing to 3.5 min.", "BoltzTraP2, band interpolation and Boltzmann transport, 4 runs (8 atoms, 17 bands): from 7 s (65 irreducible k-points) to 15 s (957 irreducible k-points) on 4 vCPUs (Intel Xeon), summing to 39 s.", "Together these used 58 vCPU-minutes."]}}